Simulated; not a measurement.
{"formula": "LaHoPdTe3", "space_group": "P2_1/m", "property": "plasma frequency and Fermi velocity", "method": {"name": "r²SCAN+rVV10", "program": "Our DFT code and BoltzTraP2 26.3.1", "known_error": "In our tests on 28 metals, its plasma frequencies missed the measured ones by 13% in the median and were mostly too high, most of all in the magnets Fe and FeSn, at 1.7 and 2.6 times the measured."}, "notes": ["BoltzTraP2 interpolated the bands from 440 irreducible k-points. The sums over the Fermi surface are at 300 K, without spin–orbit coupling. The plasma frequency is Drude's, unscreened. All electrons are taken to have one mean free path λ, which isn't calculated. Correlations that make electrons heavier are left out.", "The remaining notes are on the crystal's structure and ground state.", "Ho is calculated as trivalent, with its 4f electrons held in the core, so their moment and levels are left out. Its PAW file is pslibrary's, regenerated with an added f projector that was set by agreement with VASP.", "The ground state's values with spin–orbit coupling are our DFT code's without it, plus the changes that VASP finds in r²SCAN, since our DFT code can't add it with our PAW files that hold 4f electrons in the core."], "caution": "Some of these results are doubtful; see the notes after them.", "values": {"plasma_frequency_eV": 0.45, "rms_fermi_velocity_1e5_m_per_s": 2.51, "resistivity_times_mean_free_path_1e-16_ohm_m2": 649, "lowest_plasma_frequency_eV": 0.23, "highest_plasma_frequency_eV": 0.56, "resistivity_times_mean_free_path_along_best_axis_1e-16_ohm_m2": 420, "resistivity_times_mean_free_path_along_worst_axis_1e-16_ohm_m2": null}, "structure": {"cell": {"a": 8.183, "b": 4.273, "c": 10.154, "beta": 102.97}, "sites": [["La", "2e", 0.2057, 0.25, 0.2941], ["Ho", "2e", 0.6856, 0.25, 0.1753], ["Pd", "2e", 0.0827, 0.25, 0.5943], ["Te", "2e", 0.0695, 0.25, 0.8585], ["Te", "2e", 0.5871, 0.25, 0.8566], ["Te", "2e", 0.7258, 0.25, 0.4691]], "relaxed_in": "r²SCAN+rVV10", "starting_structure": "a calculated one from the Alexandria database"}, "ground_state": {"method": "r²SCAN+rVV10", "program": "our DFT code", "energy_above_hull_meV_per_atom": 0, "magnetic_order_without_4f_moments": "none"}, "notes_on_the_results": {"notes": ["The plasma frequency is 0.56 eV along b, 0.49 normal to the bc plane and 0.23 along c, with a root mean square of 0.45. On their own k-mesh, these sums have 0.035 states per eV and atom at the Fermi level.", "The resistivity times λ is 420 × 10⁻¹⁶ Ω m² along b, 590 normal to the bc plane and 1800 along c, with a harmonic mean of 649. A product of over 999 isn't given as a value, since it is only rough, and the k-mesh's noise can make it far too low.", "In this method it has few carriers, whose number rests on a slight overlap of the bands, so these figures are only rough.", "The remaining notes are on the crystal's structure and ground state.", "The ground state's bands, in r²SCAN+rVV10, touch or overlap only slightly, and that functional can close a real gap."]}, "run_times": {"this_property": ["Our DFT code, r²SCAN+rVV10 single point with band energies, 5 runs (12 atoms, 120 k-points): from 23 s (bands at 64 k-points) to 47 s (bands at 320 k-points) on 16 vCPUs (Intel Xeon), summing to 2.9 min.", "BoltzTraP2, band interpolation and Boltzmann transport, 3 runs (12 atoms, 4 bands): from 2 s (64 irreducible k-points) to 2 s (440 irreducible k-points) on 4 vCPUs (Intel Xeon), summing to 6 s.", "Together these used 46 vCPU-minutes."]}}